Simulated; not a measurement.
{"formula": "Mg2AgAl", "space_group": "Cmcm", "property": "relaxed structure and formation energy", "method": {"name": "r²SCAN", "program": "dft", "known_error": "On alloys and other crystals with few anions or none in our tests, it missed measured formation enthalpies by 0.05 eV per atom and volumes by 1.5% on average. Its competing phases and elements may have used any of our builds. Put on one zero, their energies agreed within 0.13 meV per atom in nine of ten, but about one magnetic run in fifty ended in another state."}, "notes": ["A learned potential took the relaxation's first steps, and DFT finished it. No distortion of lower symmetry was looked for, except any that an order of spins or orbitals brings, so the crystal may be unstable against one.", "The hull is built from a list of measured and predicted phases of these elements, in the same method. Most of those were relaxed by a learned potential and then loosely by DFT, which in a few left the potential's cell as it was.", "In our tests the cohesive energies of 22 transition metals missed by 0.4 eV per atom on average, and a compound carries its elements' errors in proportion.", "The states at the Fermi level are averaged over about 0.1 eV.", "The formation energy is relative to hcp Mg, fcc Ag and fcc Al.", "Our list of phases has no other structure of this formula, so none was compared."], "caution": "Some of these results are doubtful; see the notes after them.", "structure": {"cell": {"a": 8.425, "b": 6.904, "c": 5.199}, "sites": [["Mg", "8g", 0.1872, 0.3416, 0.25], ["Ag", "4c", 0, 0.6692, 0.25], ["Al", "4a", 0, 0, 0]], "relaxed_in": "r²SCAN", "before_relaxation": {"source": "a calculated one from the Alexandria database", "space_group": "Cmcm", "cell": {"a": 8.593, "b": 6.99, "c": 5.139}, "sites": [["Mg", "8g", 0.1895, 0.3419, 0.25], ["Ag", "4c", 0, 0.6649, 0.25], ["Al", "4a", 0, 0, 0]]}}, "values": {"formation_energy_eV_per_atom": -0.119, "energy_above_hull_meV_per_atom": 16, "cohesive_energy_eV_per_atom": 2.59, "band_gap_eV": 0.0, "states_at_fermi_level_per_eV_per_atom": 0.27, "unenhanced_sommerfeld_coefficient_mJ_per_K2_per_mol_of_atoms": 0.65, "density_g_per_cm3": 4.03, "volume_Å3_per_atom": 18.9, "magnetic_order": "none", "dimensions_of_bonding": 3, "is_polar": false, "nearest_neighbours_Å": {"Al–Al": 2.6, "Ag–Al": 2.63, "Mg–Ag": 2.76}, "neighbours": {"Mg": "4 Ag (1 at 2.76, 1 at 2.89 and 2 at 3.04 Å), 5 Mg (2 at 3.08, 1 at 3.15 and 2 at 3.40 Å) and 4 Al (2 at 3.12 and 2 at 3.14 Å)", "Ag": "2 Al at 2.63 Å and 8 Mg (2 at 2.76, 2 at 2.89 and 4 at 3.04 Å)", "Al": "2 Al at 2.60 Å, 2 Ag at 2.63 Å and 8 Mg (4 at 3.12 and 4 at 3.14 Å) [icosahedron]"}, "shortest_distances_of_other_pairs_Å": {"Ag–Ag": 3.49}, "lowest_mixture_of_other_formulas": [{"formula": "Mg3Ag2Al", "space_group": "Fd-3m", "share_of_atoms": 0.75, "formation_energy_eV_per_atom": -0.174, "structure_is_by_analogy": true}, {"formula": "Mg3Al2", "space_group": "P4_132", "share_of_atoms": 0.156, "formation_energy_eV_per_atom": -0.018, "structure_is_from": "OQMD"}, {"formula": "MgAl2", "space_group": "P6_3/mmc", "share_of_atoms": 0.094, "formation_energy_eV_per_atom": -0.012, "structure_is_from": "the Materials Project"}], "energy_above_that_mixture_meV_per_atom": 16}, "notes_on_the_results": {"notes": ["In a separate calculation of its elastic constants at 0 K, a strain lowered the structure's energy, so it came out mechanically unstable. These values are for it undistorted.", "The relaxed crystal is itself among the listed phases, one from Alexandria.", "No moments survive from a start with parallel spins.", "Its electrons could fill whole bands, but these overlap the next by at least 1.71 eV."]}, "run_times": {"relaxation_and_ground_state": ["The learned potential PET-MAD, first guess at the structure, which DFT may not use (8 atoms): 14 s on 4 vCPUs (AMD EPYC).", "r²SCAN single point, 4 runs (8 atoms): from 9 s (200 k-points, light settings) to 17 s (576 k-points) on 4 vCPUs (AMD EPYC), summing to 46 s.", "r²SCAN relaxation (8 atoms, 240 k-points, 5 steps): 8 s on 16 vCPUs (AMD EPYC).", "r²SCAN single point with band energies (8 atoms, 288 k-points, bands at 250 k-points): 10 s on 16 vCPUs (Intel Xeon).", "Together these used 8.8 vCPU-minutes."]}}